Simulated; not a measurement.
{"formula": "La3BiS2", "space_group": "P-3m1", "property": "electric field gradients and quadrupole couplings", "method": {"name": "r²SCAN+rVV10", "program": "dft", "known_error": "In our tests on 74 crystals, 83 quadrupole couplings of various elements lay typically 10% from the measured ones, and within 25% four times in five, though small ones can be far off."}, "notes": ["The gradients are for atoms at rest. Vzz is the tensor's principal value of largest size. A coupling is the size of eQVzz/h, for the isotope's tabulated quadrupole moment Q (Stone, IAEA, INDC(NDS)-0833, 2021, and for Bi arXiv:2503.19488). A site's number counts its element's sites in the structure's order. The gradients are calculated with harder PAW data than usual, which can change the gradients at elements other than Bi by about a tenth.", "Spin–orbit coupling is left out, which can move the gradients at and beside Bi. In our tests it moved some heavy elements' by next to nothing, and Bi's in Bi₂Se₃ by over half."], "caution": "Some of these results are doubtful; see the notes after them.", "structure": {"cell": {"a": 4.334, "c": 10.56}, "sites": [["La", "1a", 0, 0, 0], ["La", "2d", "1/3", "2/3", 0.3061], ["Bi", "1b", 0, 0, 0.5], ["S", "2d", "1/3", "2/3", 0.8464]], "relaxed_in": "r²SCAN+rVV10", "starting_structure": "a calculated one from the Open Quantum Materials Database"}, "values": {"sites": {"La1": {"Vzz_1e21_V_per_m2": 3.66, "asymmetry": 0.0, "isotope": "139La", "quadrupole_coupling_size_MHz": 18.2, "highest_NQR_line_MHz": 3.91}, "La2": {"Vzz_1e21_V_per_m2": 1.2, "asymmetry": 0.0, "isotope": "139La", "quadrupole_coupling_size_MHz": 5.99, "highest_NQR_line_MHz": 1.28}, "Bi": {"Vzz_1e21_V_per_m2": 0.85, "asymmetry": 0.0, "Vzz_axis": "along c", "isotope": "209Bi", "quadrupole_coupling_size_MHz": 8.66, "highest_NQR_line_MHz": 1.44}, "S": {"Vzz_1e21_V_per_m2": -0.63, "asymmetry": 0.0, "isotope": "33S", "quadrupole_coupling_size_MHz": 1.06, "highest_NQR_line_MHz": 0.531}}}, "ground_state": {"method": "r²SCAN+rVV10", "program": "dft", "energy_above_hull_meV_per_atom": 58, "magnetic_order": "none"}, "notes_on_the_results": {"notes": ["By Löwdin's projections, Bi's p orbital along the axis of Vzz holds 1.27 electrons, and the two across it 1.26 each on average. These counts move charge from anions to cations, so they compare only between sites with like neighbours, and to about 0.03 electron. In our tests an imbalance of under 0.2 electron followed the gradient poorly.", "At La1, La2 and S, a coarser mesh of k-points may change the gradient by up to a quarter, or by 0.04 × 10²¹ V/m² where it is small."]}, "run_times": {"this_property": ["r²SCAN+rVV10 single point with electric field gradients, 2 runs (6 atoms, 800 eV cutoff): 20 s (1,125 k-points) and 33 s (2,888 k-points) on 16 vCPUs (AMD EPYC).", "r²SCAN+rVV10 single point (6 atoms, 576 k-points): 17 s on 4 vCPUs (AMD EPYC).", "Together these used 15 vCPU-minutes."]}}